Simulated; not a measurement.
{"formula": "GaAlSe3", "space_group": "Cmc2_1", "property": "electronic permittivity and Born charges", "method": {"name": "HSE06 perturbation theory, with the ions held, on the structure from r²SCAN+rVV10", "program": "dft", "known_error": "In our tests of HSE06 on 19 crystals without moments, the electronic permittivity was typically 2% from the measured one, and at worst 35% too low."}, "notes": ["The indices and the reflectance, at normal incidence, hold well below the gap and above the vibrations, and the polarisability is by Clausius and Mossotti's relation. A single permittivity is a mean over directions, and the single index and the reflectance follow from the mean electronic permittivity. The principal indices are listed lowest first, and the birefringence is their spread.", "Tensors have x along a and y in the plane of a and b, and a Born tensor is that of the atom at its site's listed position, with a row for each direction of the field. An element's sites are numbered in the structure's order.", "The structure's stability wasn't tested in HSE06.", "The remaining notes are on the crystal's structure and ground state.", "The gap in r²SCAN+rVV10 is typically 20 to 30% too narrow, by our tests."], "caution": "Some of these results are doubtful; see the notes after them.", "values": {"electronic_permittivity": 6.66, "refractive_index": 2.58, "principal_refractive_indices": [2.33, 2.648, 2.748], "birefringence": 0.418, "reflectance_below_the_gap": 0.195, "electronic_polarisability_Å3_per_formula_unit": 17.8, "electronic_permittivity_tensor": [[7.01, 0, 0], [0, 5.43, 0], [0, 0, 7.55]], "born_charges_e": [{"site": "Ga", "mean": 2.43, "tensor": [[2.72, 0, 0], [0, 1.54, -0.04], [0, -0.24, 3.04]]}, {"site": "Al", "mean": 3.16, "tensor": [[3.67, 0, 0], [0, 2.3, 0.5], [0, 0.03, 3.51]]}, {"site": "Se1", "mean": -1.82, "tensor": [[-1.91, 0, 0], [0, -0.98, -0.31], [0, -0.41, -2.56]]}, {"site": "Se2", "mean": -2.06, "tensor": [[-1.97, 0, 0], [0, -1.94, -0.22], [0, -0.37, -2.27]]}, {"site": "Se3", "mean": -1.71, "tensor": [[-2.51, 0, 0], [0, -0.91, -0.1], [0, -0.16, -1.71]]}]}, "structure": {"cell": {"a": 3.782, "b": 19.548, "c": 6.189}, "sites": [["Ga", "4a", 0, 0.1206, 0], ["Al", "4a", 0, 0.3308, 0.0625], ["Se", "4a", 0, 0.1083, 0.3783], ["Se", "4a", 0, 0.2276, 0.7962], ["Se", "4a", 0, 0.4335, 0.3305]], "relaxed_in": "r²SCAN+rVV10", "starting_structure": "a calculated one from the Alexandria database"}, "ground_state": {"method": "r²SCAN+rVV10", "program": "dft", "energy_above_hull_meV_per_atom": 15, "magnetic_order": "none"}, "notes_on_the_results": {"notes": ["Those differ slightly, which adds to the error of any difference between the runs, and can by itself fail a check.", "The field's first k-mesh was too coarse, so HSE06's response is from a finer one.", "Light that passes straight through the layers has indices of 2.648 and 2.748, which differ by 0.099."]}, "run_times": {"this_property": ["HSE06 single point (10 atoms, 20 k-points): 22 s on 16 vCPUs (Intel Xeon).", "HSE06 DFPT permittivity and Born charges with their ground state (10 atoms, 20 k-points): 7.1 min on 16 vCPUs (Intel Xeon).", "r²SCAN DFPT permittivity and Born charges with their ground state (10 atoms, 20 k-points): 3.7 min on 4 vCPUs (Intel Xeon).", "r²SCAN DFPT permittivity and Born charges with their ground state (10 atoms, 60 k-points, further k-points of its own for the field's response): 19 s on 16 vCPUs (AMD EPYC).", "HSE06 DFPT permittivity and Born charges with their ground state (10 atoms, 135 k-points, further k-points of its own for the field's response): 3.8 min on 32 vCPUs (Intel Xeon).", "Together these used 4.4 vCPU-hours."]}}